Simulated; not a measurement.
{"formula": "Ni2ZrSn", "space_group": "Fm-3m", "property": "Mössbauer parameters", "of": {"nucleus": "119Sn"}, "method": {"name": "r²SCAN", "program": "dft", "known_error": "In our tests its isomer shifts missed 27 measured ones by 0.12 mm/s on average, and its splittings were typically a quarter off, and too large for tin(II)."}, "notes": ["The parameters are for atoms at rest. Velocities are for the γ ray of 23.87 keV.", "The isomer shift is against CaSnO₃ or SnO₂, from the density at the nucleus by a straight line that is fitted to the measured shifts of 27 sites. How well it ranks similar crystals hasn't been tested.", "The values leave out spin–orbit coupling.", "The remaining notes are on the crystal's structure and ground state.", "A real form can lie above another if it is made at high pressure or temperature. DFT can also misrank two forms, as r²SCAN puts rutile above anatase, and hcp Co above bcc."], "structure": {"cell": {"a": 6.264}, "sites": [["Ni", "8c", 0.25, 0.25, 0.25], ["Zr", "4a", 0, 0, 0], ["Sn", "4b", 0.5, 0.5, 0.5]], "relaxed_in": "r²SCAN", "starting_structure": "a measured one from the Crystallography Open Database"}, "values": {"sites": {"Sn": {"isomer_shift_mm_per_s": 1.25, "quadrupole_splitting_mm_per_s": 0}}}, "ground_state": {"method": "r²SCAN", "program": "dft", "energy_above_hull_meV_per_atom": 76, "magnetic_order": "none"}, "notes_on_the_results": {"notes": ["By Löwdin's projections, Sn's valence shell holds 1.32 s and 3.28 p electrons. These counts move charge from anions to cations, so they compare only between sites with like neighbours, and to about 0.03 electron. In a few test crystals an s electron was worth about +3.6 mm/s of shift, and a p electron −0.4.", "The remaining notes are on the crystal's structure and ground state.", "Another structure of this formula, one from Alexandria in space group P6_3/mmc, lies 31 meV per atom below the crystal."]}, "run_times": {"this_property": ["r²SCAN single point with electric field gradients, 2 runs (4 atoms): 16 s (25×25×25 k-mesh) and 24 s (19×19×19 k-mesh) on 4 vCPUs.", "r²SCAN single point (4 atoms, 15×15×15 k-mesh): 18 s on 4 vCPUs (Intel Xeon).", "Together these used 3.9 vCPU-minutes."]}}